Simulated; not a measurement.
{"formula": "AuPuBr6", "space_group": "C2/m", "property": "band gap", "method": {"name": "HSE06, without phonons or spin–orbit coupling", "program": "dft", "known_error": "We have no test on such magnets, and in our tests on four magnetic dioxides of actinides HSE06 missed the measured gap by 0.3 eV on average."}, "notes": ["Whether the gap is direct is judged in the zone of the magnetic cell, which is twice as large as the crystal's primitive cell and folds its bands.", "Spin–orbit coupling, which is left out, splits a partly filled f shell, and may change this gap markedly.", "The remaining notes are on the crystal's structure and ground state.", "A partly filled 5f shell has several states in r²SCAN, and a calculation can end in one that is up to 0.1 eV per atom above the lowest, with another gap and another ranking of the magnetic orders.", "r²SCAN puts the filled 5f levels of plutonium too high and the empty ones too low, so the real gap may be much wider than r²SCAN's, as it was by 1.5 to 2 eV in our tests of three dioxides.", "r²SCAN+rVV10 can choose the wrong magnetic order, or give one to a crystal that really has none."], "caution": "The crystal's structure or ground state is in some doubt; see the notes after the results.", "values": {"band_gap_eV": 1.03, "gap_type": "indirect", "least_direct_gap_eV": 1.06, "band_gap_with_spin_orbit_eV": null}, "structure": {"cell": {"a": 6.927, "b": 11.453, "c": 6.998, "beta": 115.23}, "sites": [["Au", "2a", 0, 0, 0], ["Pu", "2d", 0, 0.5, 0.5], ["Br", "4i", 0.2738, 0, 0.7295], ["Br", "8j", 0.2291, 0.1708, 0.2363]], "relaxed_in": "r²SCAN+rVV10", "starting_structure": "a calculated one from the Alexandria database"}, "ground_state": {"method": "r²SCAN+rVV10", "program": "dft", "energy_above_hull_meV_per_atom": 55, "band_gap_eV": 0.33, "band_gap_with_spin_orbit_eV": 0.32, "magnetic_order": "antiferromagnetic"}, "notes_on_the_results": {"notes": ["HSE06 with spin–orbit coupling isn't set up here for magnets. The change that the coupling makes in r²SCAN+rVV10 would leave a gap of 1.03 eV, but what it does to this partly filled shell there needn't hold in HSE06.", "The remaining notes are on the crystal's structure and ground state.", "The ground state's moments on plutonium are the spins alone, without the orbital moments that spin–orbit coupling brings. The real moments on plutonium, and their order, may be quite different, or they may vanish."]}, "run_times": {"this_property": ["HSE06 single point with band energies, 2 runs (16 atoms, 18 k-points, bands at 9 k-points, spin-polarised): 5.5 to 6.9 min each on 32 vCPUs (Intel Xeon).", "PBEsol+U single point, 2 runs (16 atoms, 8 k-points, spin-polarised): 26 to 54 s each on 4 vCPUs (Intel Xeon).", "PBEsol+U search for the lowest filling of the orbitals (16 atoms, 8 k-points, spin-polarised, light settings): 3.7 min on 4 vCPUs (Intel Xeon).", "Together these used 6.9 vCPU-hours."]}}